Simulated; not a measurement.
{"material": "amorphous Ni₆₇W₁₇Zr₁₆", "nominal_atomic_percent": {"Ni": 67.0, "W": 17.0, "Zr": 16.0}, "how_its_cells_were_made": "The learned potential PET-MAD-S 1.6 cooled 6 melts of about 100 atoms (starting temperature 2000 to 2400 K) at 16 to 19 K/ps, with its pressure corrected to DFT's, to 45% of their starting temperature, and then to 300 K in a few ps. VASP, in r²SCAN at one k-point, without spin, then relaxed each glass's atoms and volume at 0 K. So fast a quench leaves more disorder than a real glass has, and the composition may really crystallise or unmix.", "cells": 6, "density": {"method": "The volume that VASP's r²SCAN gave after the learned potential's quench.", "known_error": "Against 31 measured amorphous metals it was 3% high on average, and its root-mean-square error in a change was 9%.", "g_per_cm3": 10.7}, "resistivity": {"method": "Calculated by the Kubo–Greenwood formula, in r²SCAN without spin, by our plane-wave PAW DFT code, at 500 eV on a shifted 3×3×3 mesh. The formula's delta function is broadened to a half-width of 0.1 eV at 1/e of its height. The cells' conductivities are averaged over the axes and then over the cells. The structure is VASP's relaxed one, with no thermal motion, so the temperature enters only by the Fermi function. Spin–orbit coupling, localisation beyond the cell, and a real sample's impurities, voids and surfaces are left out.", "known_error": "It narrowly missed our bar on 93 measured amorphous metals with under 40% of Mn, Fe and Co. It was about 10% low on average, and the root-mean-square error of the logarithm was 26% (32% among films), against 53% for one constant. By a split made afterwards, the 71 that are based on transition metals give 21% against 28%, with 83% of clearly different pairs in the right order, where our bar is 85%. All ten that measure over 300 µΩ cm came out at 0.4 to 0.7 of that. Only one of the 93 held nitrogen, and none was a boride or phosphide of an early transition metal.", "numerical_tests": "In tests on other cells, a 4×4×4 mesh moved seven resistivities by −2 to +7%. In PBEsol, 200 atoms moved three glasses' by about 1%, and raised a better conductor's by 19%. Our own sum on VASP's matrix elements agreed within 3% in three cells, in r²SCAN and PBEsol.", "cautions": ["Some of these results are doubtful; see the notes after them."], "at_300_k_microohm_cm": 155.0, "its_standard_error_over_the_cells": 3.0, "by_cell_microohm_cm": {"1": 160.0, "2": 160.0, "3": 156.0, "4": 153.0, "5": 158.0, "6": 142.0}, "at_other_broadenings_microohm_cm": {"0.05 eV": 162.0, "0.2 eV": 152.0, "0.4 eV": 147.0}, "notes_on_the_results": {"cautions": ["In cell 2, Bragg reflections are stronger than in most of our glasses, and such partial order can lower the resistivity.", "In cells 1, 2 and 3, the program found no broadening at which the conductivity is level at 300 K.", "Among the checked alloys that were calculated at 100 to 200 µΩ cm, one constant did as well as this method (22%), so a small difference from another such alloy may not be real."]}}, "thermal_conductivity": {"method": "The electrons' part is from the same Kubo–Greenwood sums, in r²SCAN without spin, by our plane-wave PAW DFT code. The vibrations' part is by the harmonic theory of Allen and Feldman, in r²SCAN without spin, by our plane-wave PAW DFT code. That relaxed the atoms of cells 1 and 2 again, and found the force constants by perturbation theory, at 500 eV and Γ with the levels smeared by 0.2 eV. They were interpolated to 4×4×4 wavevectors, and the theory's delta function was given a standard deviation of 0.56 to 0.57 meV. The structure is frozen at every temperature. Anharmonicity and the long free paths of sound waves are left out.", "known_error": "It failed our check on 17 totals from laboratories, with a root-mean-square error of the logarithm of 44%, against 42% for a guess from one resistivity for all. Without one paper's three Fe–Sn films, whose values are indirect, those are 27 and 39%. By a split made afterwards, the seven non-magnetic ones, all bulk glasses of Zr or Pd, give 9 and 15%, but are too few to judge by. The electrons' part has the resistivity's error. In five non-magnetic glasses the vibrations' part was 0.4 to 0.8 of what the measured total leaves after the Wiedemann–Franz law. Only room temperature was compared.", "cautions": ["Some of these results are doubtful; see the notes after them."], "total_at_300_k_w_per_m_k": 5.43, "electrons_part_at_300_k_w_per_m_k": 4.76, "their_lorenz_number_v2_per_k2": 2.45e-08, "vibrations_part_at_300_k_w_per_m_k": 0.68, "total_by_temperature_w_per_m_k": {"100 K": 2.09, "150 K": 2.98, "200 K": 3.82, "250 K": 4.63, "300 K": 5.43, "400 K": 7.03, "500 K": 8.62, "600 K": 10.2}, "notes_on_the_results": {"cautions": ["In cell 2, some interpolated modes away from Γ are imaginary, and are left out."]}}, "thermopower": {"method": "The same Kubo–Greenwood sums, in r²SCAN without spin, by our plane-wave PAW DFT code.", "known_error": "It isn't converged in the mesh or the broadening, and halving or doubling that flipped its sign in about a third of 270 alloys. In three papers' nine glasses, eight of them based on Ca or Ga, its sign was right, and its root-mean-square error was 4 µV/K, against 6 for guessing zero. It didn't follow their changes with composition.", "at_300_k_microvolt_per_k": 0.6, "its_standard_error_over_the_cells": 0.4, "at_other_broadenings_microvolt_per_k": {"0.05 eV": -0.6, "0.2 eV": 1.3}}, "density_of_states": {"method": "Our sums over the same levels, in r²SCAN without spin, by our plane-wave PAW DFT code, each broadened by exp(−x²/s²) with s = 0.15 eV, and counting both spins.", "known_error": "It wasn't checked against measurements. A measured Sommerfeld coefficient is larger than the bare one, by the electrons' coupling to vibrations and spins.", "at_the_fermi_level_per_ev_and_atom": 0.81, "bare_sommerfeld_coefficient_mj_per_k2_and_mole_of_atoms": 1.9, "by_depth_below_the_fermi_level_per_ev_and_atom": {"0.5 eV": 1.19, "1 eV": 1.8, "1.5 eV": 2.07, "2 eV": 2.02, "2.5 eV": 2.05, "3 eV": 2.06, "3.5 eV": 1.55, "4 eV": 1.03, "4.5 eV": 0.81, "5 eV": 0.64, "5.5 eV": 0.36, "6 eV": 0.23, "6.5 eV": 0.14, "7 eV": 0.12, "7.5 eV": 0.09, "8 eV": 0.07}}, "thermodynamics": {"method": "Our harmonic sums over the modes of cells 1 and 2, in r²SCAN without spin, by our plane-wave PAW DFT code, at constant volume and with no part for electrons or spins.", "known_error": "They weren't checked against measurements. They leave out anharmonicity, expansion, the glass transition and the configurational entropy.", "heat_capacity_j_per_g_k": {"100 K": 0.179, "150 K": 0.229, "200 K": 0.254, "250 K": 0.266, "300 K": 0.274, "400 K": 0.282, "500 K": 0.286, "600 K": 0.288}, "vibrational_entropy_at_300_k_j_per_k_and_mole_of_atoms": 33.0, "zero_point_energy_mev_per_atom": 32.3}, "run_times": ["r²SCAN ground state and Kubo–Greenwood sums in our DFT code, 6 runs (100 atoms): 255 to 309 s each on 16 vCPUs (AMD EPYC).", "r²SCAN relaxation, perturbation theory and Allen–Feldman sums in our DFT code, 2 runs (100 atoms): 911 to 918 s each on 16 vCPUs (AMD EPYC)."]}